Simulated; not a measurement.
{"formula": "MgCu6Ge2", "space_group": "P4/mmm", "property": "electric field gradients and quadrupole couplings", "method": {"name": "r²SCAN", "program": "dft", "known_error": "In our tests on 74 crystals, 83 quadrupole couplings of various elements lay typically 10% from the measured ones, and within 25% four times in five, though small ones can be far off."}, "notes": ["The gradients are for atoms at rest. Vzz is the tensor's principal value of largest size. A coupling is the size of eQVzz/h, for the isotope's tabulated quadrupole moment Q (Stone, IAEA, INDC(NDS)-0833, 2021). A site's number counts its element's sites in the structure's order."], "caution": "Some of these results are doubtful; see the notes after them.", "structure": {"cell": {"a": 3.978, "c": 8.03}, "sites": [["Mg", "1a", 0, 0, 0], ["Cu", "1b", 0, 0, 0.5], ["Cu", "1d", 0.5, 0.5, 0.5], ["Cu", "4i", 0, 0.5, 0.3135], ["Ge", "2h", 0.5, 0.5, 0.1502]], "relaxed_in": "r²SCAN", "starting_structure": "a calculated one from the Alexandria database"}, "values": {"sites": {"Mg": {"Vzz_1e21_V_per_m2": -0.17, "asymmetry": 0.0, "isotope": "25Mg", "quadrupole_coupling_size_MHz": 0.806, "highest_NQR_line_MHz": 0.242}, "Cu1": {"Vzz_1e21_V_per_m2": 2.45, "asymmetry": 0.0, "Vzz_axis": "along c", "isotope": "63Cu", "quadrupole_coupling_size_MHz": 13.0, "highest_NQR_line_MHz": 6.52}, "Cu2": {"Vzz_1e21_V_per_m2": 3.29, "asymmetry": 0.0, "Vzz_axis": "along c", "isotope": "63Cu", "quadrupole_coupling_size_MHz": 17.5, "highest_NQR_line_MHz": 8.74}, "Cu3": {"Vzz_1e21_V_per_m2": -0.83, "asymmetry": 0.69, "Vzz_axis": "at right angles to c", "isotope": "63Cu", "quadrupole_coupling_size_MHz": 4.43, "highest_NQR_line_MHz": 2.38}, "Ge": {"Vzz_1e21_V_per_m2": 3.78, "asymmetry": 0.0, "isotope": "73Ge", "quadrupole_coupling_size_MHz": 17.9, "highest_NQR_line_MHz": 2.99}}}, "ground_state": {"method": "r²SCAN", "program": "dft", "energy_above_hull_meV_per_atom": 100, "magnetic_order": "none"}, "notes_on_the_results": {"notes": ["At Cu3, a coarser mesh of k-points changes the gradient by 7%.", "By Löwdin's projections, Cu1's d orbitals hold 9.83 electrons, and dxy + dx²−y² − (dxz + dyz)/2 − dz² is −0.01, with z along the axis of Vzz; Cu2's d orbitals hold 9.78 electrons, and dxy + dx²−y² − (dxz + dyz)/2 − dz² is +0.02, with z along the axis of Vzz; Cu3's d orbitals hold 9.76 electrons, and dxy + dx²−y² − (dxz + dyz)/2 − dz² is +0.04, with z along the axis of Vzz. These counts move charge from anions to cations, so they compare only between sites with like neighbours, and to about 0.03 electron. A positive imbalance makes Vzz more positive, but uneven p orbitals, which aren't counted, often outweigh it.", "At Mg and Ge, a coarser mesh of k-points may change the gradient by up to a quarter, or by 0.04 × 10²¹ V/m² where it is small."]}, "run_times": {"this_property": ["r²SCAN single point with electric field gradients (9 atoms, 3,150 k-points): 30 s on 16 vCPUs (Intel Xeon).", "r²SCAN single point with electric field gradients (9 atoms, 1,440 k-points): 62 s on 4 vCPUs (Intel Xeon).", "r²SCAN single point (9 atoms, 648 k-points): 39 s on 4 vCPUs (Intel Xeon).", "Together these used 15 vCPU-minutes."]}}